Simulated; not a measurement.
{"formula": "Sr2Ag4InGa3", "space_group": "P-4m2", "property": "optical response and colour of a metal", "method": {"name": "r²SCAN", "program": "dft", "known_error": "In our tests on 21 metals, its reflectance near 633 nm missed the measured one by 4 percentage points in the median, but by 19 to 28 in copper, TiN and AuAl₂, and in an earlier test by 38 in VN."}, "notes": ["The spectrum is that of independent particles, without local fields or spin–orbit coupling. The free electrons' damping isn't calculated, but taken as 0.1 eV. The transitions between bands are smeared by 0.1 eV, and their lifetimes, which would smooth peaks and dips, are left out.", "A reflectance is a flat surface's at normal incidence, and the colour is that of its mirror reflection in daylight. They and ε are means over polarisations. The film is free-standing and has that mean ε, and the sunlight is AM1.5G. The sphere is far smaller than the wavelength, and a value for a range is a mean over photon energy.", "r²SCAN puts the filled d bands of Ag too high, so any transitions from them begin too low, in a true metal by some tenths of an eV.", "The lowest plasmon is taken as the first energy at which ε₁ rises through zero with an ε₂ under 2, or under 5 if that zero is sharp. The strongest peak of energy loss can lie far higher. Over 8 eV ε₁ often grazes zero, so the plasmon can be many eV wide, and another zero could have counted. Its energy hasn't been tested against measurement."], "values": {"unscreened_plasma_energy_of_free_electrons_eV": 5.18, "least_unscreened_plasma_energy_over_polarisations_eV": 3.06, "polarisation_of_plasmon_and_onset": "across c", "lowest_plasmon_eV": 10.04, "interband_onset_eV": null, "reflectance_percent": {"450 nm": 65, "550 nm": 74, "633 nm": 74, "650 nm": 75}, "permittivity_at_633_nm": {"ε1": -14, "ε2": 12}, "interband_ε2": {"0.5 eV": 93, "0.75 eV": 43, "1 eV": 28, "1.25 eV": 23, "1.5 eV": 23, "2 eV": 11, "3 eV": 4.1, "5 eV": 4.3}, "plasmonic_quality_−ε1/ε2_at_633_nm": 1.2, "colour_CIELAB": {"L*": 88, "a*": -3, "b*": 7, "C*": 8}, "sunlight_absorbed_by_an_opaque_piece_percent": 27, "daylight_through_a_10_nm_film_percent": 36, "width_of_hyperbolic_range_eV": 0.0, "absorption_of_a_small_sphere_in_water_um2_per_um3": {"400 to 700 nm": 32, "700 to 1350 nm": 4.0}, "mean_interband_ε2_from_800_to_2500_nm": 37}, "structure": {"cell": {"a": 4.518, "c": 11.101}, "sites": [["Sr", "2g", 0, 0.5, 0.2428], ["Ag", "1a", 0, 0, 0], ["Ag", "1b", 0.5, 0.5, 0], ["Ag", "2g", 0, 0.5, 0.6453], ["In", "1c", 0.5, 0.5, 0.5], ["Ga", "1d", 0, 0, 0.5], ["Ga", "2g", 0, 0.5, 0.8793]], "relaxed_in": "r²SCAN", "starting_structure": "a calculated one from the Alexandria database"}, "ground_state": {"method": "r²SCAN", "program": "dft", "energy_above_hull_meV_per_atom": 45, "magnetic_order": "none"}, "notes_on_the_results": {"notes": ["The free electrons' plasma energy is 5.18 eV (6.0 across c and 3.1 along c). The plasmon is given for light polarised across c, where the crystal conducts best. With the transitions between bands, the lowest plasmon lies at 10.04 eV, where that polarisation's ε₁ rises through zero and ε₂, with the free electrons' part, is 1.2.", "Up to 8 eV, the mean ε₂ of the transitions between bands has a local peak of 6.4 at 4.2 eV. For light polarised across c, the ε₂ of the transitions between bands is already over 1 at 0.3 eV, the lowest energy that is looked at, so no onset is given. A clear window, in which it stays under 1 just above the plasmon, is looked for only where the plasmon lies under 5 eV.", "Between 0.5 and 5 eV, a small sphere of it in water absorbs with its most prominent peak at 4.68 eV, where its cross-section for each volume is 103 μm² per μm³ and ε is −1.7 + 3.5i for the polarisation that absorbs most. The sphere's plasmon needs ε₁ near −3.5 and a small ε₂.", "From 3.16 eV to 4.12 eV, ε₁ is negative for one polarisation and positive for another. But to count as hyperbolic it has to be larger in size than ε₂ in both, and no such range is 0.05 eV wide. Within that stretch it comes nearest at 3.56 eV, where ε is −1.9 + 5.2i across c and 1.3 + 6.1i along c."]}, "run_times": {"this_property": ["r²SCAN single point with independent-particle optics (10 atoms, 256 k-points, 128-point k-mesh for the optics, 152 bands, k·p interpolation between the k-points): 2.9 min on 4 vCPUs (AMD EPYC)."]}}